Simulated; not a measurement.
{"formula": "W3Al2GeSi3", "space_group": "C2", "property": "optical response and colour of a metal", "method": {"name": "r²SCAN", "program": "dft", "known_error": "In our tests on 21 metals, its reflectance near 633 nm missed the measured one by 4 percentage points in the median, but by 19 to 28 in copper, TiN and AuAl₂, and in an earlier test by 38 in VN."}, "notes": ["The spectrum is that of independent particles, without local fields or spin–orbit coupling. The free electrons' damping isn't calculated, but taken as 0.1 eV. The transitions between bands are smeared by 0.1 eV, and their lifetimes, which would smooth peaks and dips, are left out.", "A reflectance is a flat surface's at normal incidence, and the colour is that of its mirror reflection in daylight. They and ε are means over polarisations. The film is free-standing and has that mean ε, and the sunlight is AM1.5G. The sphere is far smaller than the wavelength, and a value for a range is a mean over photon energy.", "The lowest plasmon is taken as the first energy at which ε₁ rises through zero with an ε₂ under 2, or under 5 if that zero is sharp. The strongest peak of energy loss can lie far higher. Over 8 eV ε₁ often grazes zero, so the plasmon can be many eV wide, and another zero could have counted. Its energy hasn't been tested against measurement."], "values": {"unscreened_plasma_energy_of_free_electrons_eV": 2.85, "least_unscreened_plasma_energy_over_polarisations_eV": 2.33, "polarisation_of_plasmon_and_onset": "in the direction in which the crystal conducts best", "lowest_plasmon_eV": 21.37, "interband_onset_eV": null, "reflectance_percent": {"450 nm": 46, "550 nm": 49, "633 nm": 47, "650 nm": 47}, "permittivity_at_633_nm": {"ε1": 20, "ε2": 15}, "interband_ε2": {"0.5 eV": 31, "0.75 eV": 14, "1 eV": 7.9, "1.25 eV": 5.0, "1.5 eV": 6.0, "2 eV": 15, "3 eV": 19, "5 eV": 23}, "colour_CIELAB": {"L*": 75, "a*": -2, "b*": 2, "C*": 3}, "sunlight_absorbed_by_an_opaque_piece_percent": 55, "daylight_through_a_10_nm_film_percent": 21, "width_of_hyperbolic_range_eV": 0.0, "absorption_of_a_small_sphere_in_water_um2_per_um3": {"400 to 700 nm": 6.6, "700 to 1350 nm": 2.7}, "mean_interband_ε2_from_800_to_2500_nm": 11}, "structure": {"cell": {"a": 4.72, "b": 8.193, "c": 6.591, "beta": 90.09}, "sites": [["W", "2a", 0, 0, 0], ["W", "4c", 0.2479, 0.2476, 0.673], ["Al", "4c", 0.2424, 0.4161, 0.3361], ["Ge", "2a", 0, 0.6596, 0], ["Si", "2a", 0, 0.3412, 0], ["Si", "4c", 0.2517, 0.0802, 0.3379]], "relaxed_in": "r²SCAN", "starting_structure": "a calculated one, made by putting other elements into a structure from the Materials Project or the Crystallography Open Database and relaxing it with the learned potential PET-OMat"}, "ground_state": {"method": "r²SCAN", "program": "dft", "energy_above_hull_meV_per_atom": 34, "magnetic_order": "none"}, "notes_on_the_results": {"notes": ["The free electrons' plasma energy is 2.85 eV (3.7 along c, 2.3 along a and 2.3 along b). The plasmon is given for light polarised in the direction in which the crystal conducts best. That polarisation's ε₁ first rises through zero at 0.94 eV, but with an ε₂ of 6.1 that is too damped to count as a plasmon. The lowest zero that is sharp, or has little loss, is the plasmon at 21.37 eV.", "Up to 8 eV, the mean ε₂ of the transitions between bands has local peaks of 19 at 2.4 eV and 23 at 5.1 eV. For light polarised in the direction in which the crystal conducts best, the ε₂ of the transitions between bands is already over 1 at 0.3 eV, the lowest energy that is looked at, so no onset is given. A clear window, in which it stays under 1 just above the plasmon, is looked for only where the plasmon lies under 5 eV.", "Between 0.5 and 5 eV, a small sphere of it in water absorbs with its most prominent peak at 0.90 eV, where its cross-section for each volume is 7.1 μm² per μm³ and ε is −1.9 + 7.0i for the polarisation that absorbs most. By 5 eV that cross-section has risen further, to 20. The sphere's plasmon needs ε₁ near −3.5 and a small ε₂.", "From 5.31 eV to 5.61 eV, ε₁ is negative for one polarisation and positive for another, and that is the widest of several such stretches. But to count as hyperbolic it has to be larger in size than ε₂ in both, and no such range is 0.05 eV wide. Within that stretch it comes nearest at 5.48 eV, where ε is −2.0 + 22i at 4° from c and 2.0 + 22i along b."]}, "run_times": {"this_property": ["r²SCAN single point with independent-particle optics (9 atoms, 486 k-points, 93 bands, k·p interpolation between the k-points): 95 s on 4 vCPUs (AMD EPYC)."]}}